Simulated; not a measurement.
{"formula": "LaTaO4", "space_group": "P2_1/c", "property": "point defect", "of": {"defect": "Mg on La's site"}, "method": {"name": "r²SCAN supercell at one k-point, searched from several starting structures in PBEsol, relaxed in VASP, given its energies by single points in our DFT code, corrected for its size, and set against HSE06's band edges", "program": "VASP 6.6.1 for the supercells' structures, with our DFT code for their energies, our DFT code for the band edges and the permittivity, and pydefect 0.10.1 for the correction", "known_error": "Twenty-four acceptors' levels were 0.26 eV from measured ones on average, and mostly too deep; formation energies were 0.5 eV off for Schottky and Frenkel pairs, nearly all in halides, and a like calculation of neutral oxygen vacancies was 0.8 eV off. All those tests but the oxygen vacancies' had VASP's energies for the supercells, and not our DFT code's. The cells weren't relaxed again in our DFT code, which would usually change the energies only slightly."}, "notes": ["Charges from +3 to −1 were calculated, in a supercell of 48 atoms whose images lie 9.5 Å apart. There, at one mean-value k-point, away from Γ, VASP relaxed 15 defect structures with PBEsol, and then, with r²SCAN, the best at each charge that the defect held. A relaxation stops, often at its first step in the second functional, once it is predicted to gain under 4 meV more in the first or 8 meV in the second, and that gain is counted. One that runs out of steps may have up to 50 meV left. The size correction (after Kumagai and Oba) uses a static permittivity of 28 to 120 by axis.", "Only the nearest neighbours are listed, so longer bonds may be left out. In such a compound of Ta, HSE06's gap may be too wide as well as too narrow, and the levels' depths err with it. The edges' error also passes into the formation energies of charged states, and of those with a shallow or localised carrier.", "The remaining notes are on the crystal's structure and ground state.", "In a wide-gap oxide of Ti, V, Nb, Ta, Mo or W, the gap in r²SCAN is typically 0 to 15% below the measured edge of absorption, by our tests."], "structure": {"cell": {"a": 7.67, "b": 5.576, "c": 7.822, "beta": 101.4}, "sites": [["La", "4e", 0.1552, 0.2275, 0.4027], ["Ta", "4e", 0.3329, 0.7344, 0.197], ["O", "4e", 0.1183, 0.5171, 0.1686], ["O", "4e", 0.1649, -0.01, 0.1368], ["O", "4e", 0.332, 0.6662, 0.9479], ["O", "4e", 0.4474, 0.083, 0.7894]], "relaxed_in": "r²SCAN", "starting_structure": "a measured one from the Crystallography Open Database"}, "values": {"host_band_gap_eV": 5.03, "stable_charges": null, "transition_levels": [{"charges": "+2/-1", "above_valence_band_eV": null, "below_conduction_band_eV": null}], "formation_energy_with_fermi_level_at_valence_band_top_eV": {"+2": null, "+1": null, "-1": 3.5}, "formation_energy_with_fermi_level_in_mid_gap_eV": 0.98, "growth_for_these_energies": {"favours_the_defect": "most", "chemical_potentials_from_elements_at_0_K_eV": {"Mg": -4.99, "La": -8.41}, "in_equilibrium_with": ["O₂ gas at 1000 K and 1 bar", "solid Mg₄Ta₂O₉ from the Materials Project", "solid MgTa₂O₆ from the Materials Project"]}, "unpaired_electrons": {"+2": null, "-1": 0}}, "ground_state": {"method": "r²SCAN", "program": "our DFT code", "energy_above_hull_meV_per_atom": 0, "magnetic_order": "none"}, "notes_on_the_results": {"notes": ["Aligned by the mean electrostatic potential, HSE06's valence-band top lies 0.71 eV below r²SCAN's, and its conduction-band bottom 0.35 eV above r²SCAN's, whose gap is 3.97 eV with the supercell's settings. These values leave out spin–orbit coupling, which narrows the ground state's gap by 0.05 eV. Unless it is said below, a deep level stays put while those edges move, so its depth changes by that edge's shift.", "The formation energies and levels are from single points in our DFT code with r²SCAN, at the same k-point, on the structures that VASP relaxed: the perfect cell's and the defect's at charges of +3, +2, +1, 0 and −1, and also as the trapped hole distorts it. The elements' energies are our DFT code's too, as the chemical potentials are. The structures, the spins, the orbitals that decide which states count and the relaxation that follows a capture are VASP's. So are r²SCAN's own gap and band edges above.", "At a charge of −1, it has 4 O at 2.03 to 2.10 Å, where La had 8 O at 2.37 to 2.82 Å (of which 4 O are now 2.82 to 3.47 Å away), and lies 0.8 Å off the site. At a charge of +2, with one unpaired electron and 64% of the atoms' spin on two O, it has 6 O at 1.94 to 2.58 Å, where La had 8 O at 2.37 to 2.82 Å (of which 2 O are now 3.27 to 3.58 Å away), and lies 0.8 Å off the site, and one O atom has moved 1.2 Å off its site, and two O have formed a bond of 1.39 Å.", "The following capture's numbers are only for information, and aren't settled, since one of its two states is never stable. At a charge of 0 the defect can capture an electron from the conduction-band bottom, which frees 4.04 eV. The atoms then move, by 3.9 amu^½ Å in mass-weighted distance, and give 1.39 eV to phonons, so the emission peaks at 2.65 eV. Of that relaxation, 0.42 eV is the correction for the cell's size, mostly for the ions' polarisation beyond it. The motion and its forces are only those within the cell. By the forces that set off that motion, the phonons' mean energy is 48 meV, and so the Huang–Rhys factor is 29. That makes the band 0.61 eV wide at half its height in the cold, and 0.71 eV at 300 K. The two states' parabolas cross 1.3 eV up, which is the classical barrier to capture without light. Any error in HSE06's gap passes into these energies. This capture is at the level (0/−1), 0.99 eV above the valence-band top and 4.04 eV below the conduction-band bottom. That isn't among the levels above, since the state at a charge of 0 misses being stable by 0.04 eV where it comes nearest. In that state the hole traps itself. 69% of its orbital is on one O, with 14% in all on two more O nearby. The first O's 2 bonds to Ta, of 1.92 to 1.99 Å, lengthen by between 0.12 and 0.16 Å.", "With the Fermi level at the valence-band top, the formation energy is 2.51 eV at a charge of 0. By these runs that charge is never stable.", "O₂ is taken as no richer than at 1000 K and 1 bar, and all else is at 0 K. With the Fermi level less than 1.53 eV below the conduction-band bottom its energy is below zero, so it would form until it had pushed the Fermi level back.", "With two or more holes, this defect may have a lower structure than the search found, since two O atoms can then bond, and not every pair was tried. So the values that this is likeliest to change aren't given, and the others are for the structures that were found.", "At one or more charges, the potentials at the distant atoms, on which the correction for the supercell's size is aligned, disagree among themselves. So that correction is unusually uncertain there, and the values that it's likeliest to spoil aren't given."]}, "run_times": {"this_property": ["Our DFT code, r²SCAN single point, 8 runs: from 7 s to 20 s (both of those: 48 atoms, 1 k-point, charged cell) on 4 vCPUs, summing to 1.8 min.", "Our DFT code, HSE06 single point with band energies (24 atoms, 18 k-points, bands at 5 k-points): 2.4 min on 16 vCPUs (AMD EPYC).", "Our DFT code, r²SCAN single point with band energies, 2 runs (24 atoms, 54 k-points): 18 s (bands at 4 k-points) and 23 s (bands at 12 k-points) on 4 vCPUs (Intel Xeon).", "Our DFT code, r²SCAN DFPT Γ-point phonons, permittivity and Born charges with their ground state (24 atoms, 32 k-points, further k-points of its own for the field's response): 7.3 min on 4 vCPUs (Intel Xeon Platinum 8488C).", "Our DFT code, r²SCAN DFPT Γ-point phonons with their ground state (24 atoms, 120 k-points): 90 s on 16 vCPUs (AMD EPYC).", "pydefect, finite-size charge corrections, 28 runs: 2 to 3 s each on 4 vCPUs (AMD EPYC), summing to 58 s.", "Its runs, timed or not, include those on the perfect crystal, and any on an element, but not those behind its hull of competing phases."]}}